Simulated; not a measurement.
{"formula": "Ba3Zn8Ga3", "space_group": "C2/m", "property": "Bader charges", "method": {"name": "r²SCAN, with Bader's analysis of the density", "program": "our DFT code", "known_error": "In our tests on over 100 crystals, our DFT code's and VASP's mean charges of an element differed by 0.01 e in the median, and by about 0.3 e at most, in perchlorates, where our DFT code's match a calculation with all the electrons."}, "notes": ["Sites are numbered by element in the order of the structure's list, and are given only where an element's atoms differ by 0.05 e or more.", "A Bader charge is not an oxidation state: in a salt it's usually smaller, and in an alloy it also counts how the atoms share the space.", "Our own script averages the atoms' charges, and gives any maximum of the density on a bond between two like atoms of a non-metal or metalloid to those atoms.", "Electrons between the atoms, as in an electride, count as an atom's unless the density has a maximum there."], "values": {"mean_charges_e": {"Ba": 1.16, "Zn": -0.24, "Ga": -0.52}, "charges_of_unlike_sites_e": {"Ba1": 1.2, "Ba2": 1.14, "Zn1": -0.24, "Zn2": -0.23, "Zn3": -0.33, "Zn4": -0.16, "Ga1": -0.48, "Ga2": -0.54}, "mean_basin_volumes_Å3": {"Ba": 28.4, "Zn": 19.2, "Ga": 25.5}}, "structure": {"cell": {"a": 16.811, "b": 4.352, "c": 11.479, "beta": 131.29}, "sites": [["Ba", "2a", 0, 0, 0], ["Ba", "4i", 0.2933, 0, 0.2932], ["Zn", "4i", 0.1048, 0, 0.3996], ["Zn", "4i", 0.1122, 0, 0.8213], ["Zn", "4i", 0.3098, 0, 0.6021], ["Zn", "4i", 0.4989, 0, 0.2828], ["Ga", "2c", 0, 0, 0.5], ["Ga", "4i", 0.3193, 0, 1.0014]], "relaxed_in": "r²SCAN", "starting_structure": "a calculated one from the Alexandria database"}, "ground_state": {"method": "r²SCAN", "program": "our DFT code", "energy_above_hull_meV_per_atom": 91, "magnetic_order": "none"}, "run_times": {"this_property": ["Our DFT code, r²SCAN single point with Bader charges (14 atoms, 288 k-points): 29 s on 16 vCPUs (Intel Xeon)."]}}